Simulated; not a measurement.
{"property": "migration barrier of a dopant or an impurity", "host": "BeO", "host_structure": "wurtzite", "guest": "Si", "defect": "interstitial Si", "charge": 4, "unpaired_electrons": 0, "choice_of_charge": "A rough first look in r²SCAN tried the charges +4, +2 and 0. This one was taken as the lowest of those over part of the gap. It needn't be the stable one at a given Fermi level.", "definition": "The highest point of the lowest path that was found on which the guest can travel without end in at least one direction, counted from the defect's lowest form (a form is a relaxed local minimum), at a fixed charge and spin. As for diffusion in equilibrium, the path needn't pass through that form, though a guest that starts there has to get out of it first. The guest may take a host atom's site while that atom stays beside it (within 3.3 Å for the lowest form, unless the path has a lower one, and about 4.6 Å on the way, or 0.3 Å more in the larger cell). It leaves out the energy to form the defect, and any trapping at others.", "method": "Plane-wave PAW DFT in our DFT code, on the host's r²SCAN lattice, with the supercell fixed and all atoms free. Forms were relaxed from many starts and joined by climbing-image elastic bands, in r²SCAN at 420 eV, in 144 sites with one mean-value k-point. The search then went on from its low forms and hops in 432 sites with the Γ point. In all it took 179 relaxations and 159 bands in r²SCAN. r²SCAN's barrier is from single points on the deciding structures, at 520 eV with one mean-value k-point. HSE06's adds to each of those the change from r²SCAN to HSE06 in the 144-site cell, where both relaxed the forms and the bands. HSE06 had no search of its own. The barrier has no spin polarisation. Single points at 420 eV, with the searches' k-points, then tested the lowest form and the highest saddle against r²SCAN's triplet and, if that lay under 2.5 eV above, against a start with opposite spins. Warnings about magnetism can come from those. A charged cell has a uniform background, and no correction, which would nearly cancel in a barrier. There is no zero-point, thermal, spin–orbit or added dispersion term.", "known_errors": "Against measured barriers of interstitials, r²SCAN missed 13 in covalent semiconductors, mostly silicon, by 0.11 eV on average (at worst 0.75 too low); 5 of H, Li and He in TiO₂, SnO₂ and In₂O₃ by 0.42 eV on average (at worst 1.15 too low); and 10 loosely measured ones, most in nitrides, by 0.43 eV on average (at worst 1.15 too low). HSE06 did about as well. None was of a halogen or in HfO₂, ZrO₂ or Al₂O₃, and a measured barrier can include trapping or be along a harder direction. The search can miss a lower form or path. A second one, with other random starts and twice the effort, moved 3 of 97 barriers by over 0.1 eV. VASP, on the same structures, came within 0.02 eV of 18 r²SCAN barriers of closed-shell defects in hosts with a gap, on average, and 0.11 at worst.", "doubts": ["Some of these results are doubtful; see the notes after them."], "migration_barrier_eV": {"r2SCAN": 2.56, "HSE06": 2.44}, "r2SCAN_barrier_is_for_travel": "within the (0 0 1) plane", "directions": {"about": "These are r²SCAN's as relaxed, and those by extent count from form A. Directions and planes are in the conventional cell, and stand for their equivalents, which together may span more dimensions than one path does. All but the lowest had a lighter search, and so are upper bounds.", "r2SCAN_barriers_by_extent_of_travel_eV": {"within the (0 0 1) plane": 2.56, "in all three dimensions": 2.73}, "if_it_never_rests_on_a_host_site": {"r2SCAN_barrier_eV": 1.37, "from_a_form_whose_r2SCAN_energy_is_eV": 1.19, "which_is": "Si 0.8 Å from a site of Be, with a displaced Be atom 2.5 Å from it. Nearest to the guest are 4 O at 1.60 to 1.67 Å."}}, "path": {"about": "Structures and energies here are r²SCAN's as relaxed, before the final single points, and energies count from form A. A letter stands for all of a form's copies by symmetry, and a hop may be taken either way. Up to five of the lowest forms are listed, with those on the path. Other atoms than those named may lie well off their sites.", "forms": {"A": {"r2SCAN_energy_eV": 0.0, "is": "Si on a site of Be, with a displaced Be atom 3.8 Å from it. Nearest to the guest are 4 O at 1.62 to 1.66 Å."}, "B": {"r2SCAN_energy_eV": 0.12, "is": "Si on a site of Be, with a displaced Be atom 3.2 Å from it. Nearest to the guest are 4 O at 1.63 to 1.64 Å."}, "C": {"r2SCAN_energy_eV": 0.15, "is": "Si on a site of Be, with a displaced Be atom 3.3 Å from it. Nearest to the guest are 4 O at 1.63 to 1.65 Å."}, "D": {"r2SCAN_energy_eV": 0.33, "is": "Si on a site of Be, with a displaced Be atom 3.0 Å from it. Nearest to the guest are 4 O at 1.63 to 1.65 Å."}, "E": {"r2SCAN_energy_eV": 0.33, "is": "Si on a site of Be, with a displaced Be atom 2.5 Å from it. Nearest to the guest are 4 O at 1.62 to 1.64 Å."}, "F": {"r2SCAN_energy_eV": 0.55, "is": "Si on a site of Be, with a displaced Be atom 2.4 Å from it. Nearest to the guest are 4 O at 1.62 to 1.65 Å."}, "G": {"r2SCAN_energy_eV": 1.19, "is": "Si 0.8 Å from a site of Be, with a displaced Be atom 2.5 Å from it. Nearest to the guest are 4 O at 1.60 to 1.67 Å."}, "H": {"r2SCAN_energy_eV": 1.24, "is": "Si 0.5 Å from a site of Be, with a displaced Be atom 2.4 Å from it. Nearest to the guest are 5 O at 1.62 to 1.89 Å."}, "I": {"r2SCAN_energy_eV": 1.26, "is": "Si between the sites. Nearest to the guest are 6 O at 1.73 to 1.93 Å."}, "J": {"r2SCAN_energy_eV": 1.27, "is": "Si 0.7 Å from a site of Be, with a displaced Be atom 2.5 Å from it. Nearest to the guest are 4 O at 1.60 to 1.68 Å."}, "K": {"r2SCAN_energy_eV": 1.29, "is": "Si 0.8 Å from a site of Be, with a displaced Be atom 2.5 Å from it. Nearest to the guest are 4 O at 1.58 to 1.67 Å."}}, "hops": [{"hop": 1, "between": ["B", "C"], "largest_moves": "Be by 0.9 Å, Be by 0.9 Å and Be by 0.9 Å", "r2SCAN_energies_along_it_eV": [0.12, 0.17, 0.24, 0.29, 0.15]}, {"hop": 2, "between": ["A", "C"], "largest_moves": "Be by 2.0 Å and Be by 1.9 Å", "r2SCAN_energies_along_it_eV": [0.0, 0.37, 0.74, 0.96, 1.18, 1.48, 1.31, 0.84, 0.48, 0.13, 0.15]}, {"hop": 3, "between": ["A", "H"], "largest_moves": "Be by 2.1 Å", "r2SCAN_energies_along_it_eV": [0.0, 0.3, 0.65, 0.97, 1.23, 1.3, 1.36, 1.24]}, {"hop": 4, "between": ["J", "H"], "largest_moves": "Be by 0.7 Å", "r2SCAN_energies_along_it_eV": [1.27, 1.31, 1.35, 1.3, 1.24]}, {"hop": 5, "between": ["G", "J"], "largest_moves": "Be by 0.6 Å", "r2SCAN_energies_along_it_eV": [1.19, 1.25, 1.29, 1.28, 1.27]}, {"hop": 6, "between": ["K", "G"], "largest_moves": "Be by 0.6 Å", "r2SCAN_energies_along_it_eV": [1.29, 1.31, 1.28, 1.23, 1.19]}, {"hop": 7, "between": ["I", "K"], "largest_moves": "Be by 1.6 Å and Si by 1.6 Å", "r2SCAN_energies_along_it_eV": [1.26, 1.38, 1.57, 1.63, 2.1, 2.34, 2.56, 1.96, 1.32, 1.29], "is_the_highest": true}, {"hop": 8, "between": ["B", "C"], "largest_moves": "Be by 0.5 Å", "r2SCAN_energies_along_it_eV": [0.12, 0.13, 0.15, 0.16, 0.15]}], "a_sequence_of_hops_that_repeats": [1, 2, 3, 4, 5, 6, 7, 7, 6, 5, 4, 3, 2, 8], "at_the_highest_saddle": "Nearest to the guest are 3 O at 1.58 to 1.66 Å and 2 O at 1.91 to 1.98 Å."}, "r2SCAN_as_relaxed_by_sites_in_the_supercell_eV": {"144": 2.71, "432": 2.56, "144, for the larger cell's form and saddle": 2.83}, "structures": {"about": "The cells are the host's r²SCAN ones. The atoms are those within 4.5 Å of the guest, in Å from it, as r²SCAN relaxed them. The saddle needn't lie beside the lowest form.", "space_group": "P6_3mc (186)", "conventional_cell_ang": [[2.69, 0.0, 0.0], [-1.345, 2.33, 0.0], [0.0, 0.0, 4.37]], "supercell_ang": [[0.0, 13.979, 0.0], [-12.106, 6.99, 0.0], [0.0, 0.0, 17.479]], "lowest_form": ["Si 0.00 0.00 0.00", "O 1.34 -0.77 -0.48", "O -0.01 1.56 -0.47", "O -1.35 -0.77 -0.47", "O -0.02 0.01 1.66", "O -0.01 0.00 -2.64", "Be -1.44 -0.92 2.17", "Be 0.07 1.70 2.17", "Be 1.37 -0.79 -2.27", "Be 0.00 1.59 -2.28", "Be -1.38 -0.79 -2.28", "Be 1.36 -2.44 0.07", "Be -1.42 2.40 0.04", "Be -2.79 0.03 0.04", "Be 2.79 0.04 0.07", "Be -1.37 -2.46 0.05", "Be 1.45 2.42 0.05", "Be 1.45 -0.84 2.29", "O 0.00 -3.11 -0.48", "O 2.69 1.56 -0.48", "O -2.70 1.56 -0.46", "O 2.69 0.01 1.71", "O 1.34 -2.33 1.71", "O -1.35 2.32 1.72", "O -2.68 0.02 1.72", "O -1.36 -2.37 1.69", "O 1.37 2.36 1.69", "O 2.69 0.01 -2.67", "O 1.34 -2.33 -2.67", "O 1.34 2.34 -2.66", "O -1.35 -2.33 -2.66", "O -1.36 2.34 -2.66", "O -2.70 0.01 -2.66", "Be 2.70 1.56 -2.16", "Be 0.00 -3.12 -2.16", "Be -1.39 0.80 3.45", "Be -2.72 1.57 -2.16", "Be -2.80 1.62 2.10", "Be 0.01 -3.15 2.26", "Be 2.73 1.57 2.26", "O -1.35 -0.69 3.84", "O -0.08 1.51 3.84", "O 4.03 -0.77 -0.48", "O 2.69 -3.11 -0.48", "O -1.35 3.89 -0.47", "O -4.05 -0.77 -0.47", "O 1.34 3.90 -0.48", "O -2.71 -3.11 -0.48", "O 1.37 -0.79 3.89", "Be -0.01 0.00 -4.37"], "highest_saddle": ["Si 0.00 0.00 0.00", "O -1.49 -0.18 0.50", "O 1.50 -0.06 0.61", "O 0.06 0.43 -1.61", "O 0.07 -1.90 0.18", "O 0.10 1.95 0.37", "Be 1.04 1.24 1.71", "Be -1.41 -1.74 0.95", "Be 1.50 -1.74 0.98", "Be 0.07 2.20 -1.33", "Be -1.37 -0.24 -2.17", "Be 1.47 -0.23 -2.18", "O 0.09 0.58 2.71", "Be 0.06 -2.47 -1.40", "O -1.31 -1.79 -1.96", "Be -2.76 0.63 0.95", "O 1.43 -1.78 -1.95", "Be 2.96 0.62 0.88", "Be -1.34 2.88 0.93", "O -2.67 0.59 -1.91", "O -1.29 -1.77 2.56", "Be -1.32 -0.21 3.11", "O -2.65 2.13 0.35", "O 2.78 0.59 -1.90", "O 1.41 -1.78 2.58", "Be 1.51 3.02 0.80", "O 2.79 2.14 0.33", "Be 1.42 -0.29 3.23", "O -1.27 2.87 -1.83", "Be -2.65 2.12 -1.30", "O -2.63 -2.54 0.34", "O 1.40 2.88 -1.83", "O 2.73 -2.51 0.35", "Be 2.78 2.13 -1.34", "O -2.66 0.59 2.58", "O 2.72 0.60 2.55", "Be -0.06 2.15 3.24", "Be -2.65 -2.54 -1.32", "O 1.37 2.76 2.45", "Be 2.77 -2.54 -1.32", "Be 0.04 -2.55 3.11", "O -4.01 -0.20 0.35", "O -1.30 2.89 2.56", "O -1.30 -0.20 -3.90", "O 1.42 -0.20 -3.90", "O 4.14 -0.21 0.33", "Be -4.00 -0.21 -1.30", "Be -1.31 -1.89 -3.59", "Be 0.06 0.60 -4.22", "Be 1.43 -1.89 -3.59", "Be 4.13 -0.22 -1.33", "O 0.06 -4.05 -1.81", "Be -4.00 -1.75 0.89"]}, "notes_on_the_results": {"doubts": ["In r²SCAN another form that isn't compact lies up to 0.5 eV below the one that the barrier counts from. It isn't the zero here, so the barrier may be too low by that much, or the defect may break up before it travels."]}, "warnings_in_any_run_including_those_set_aside": {"cutoff_below_recommended": "The cutoff of 420 eV is below the recommended 500 eV.", "changed_spin": "The magnetic moment of an atom or the cell changed by 0.1 Bohr magnetons between two SCF runs.", "neb_end_point": "The last end point is at least 0.704 eV higher than another geometry on the same side of the energy maximum, so the barrier from this end point is underestimated.", "barrier_in_doubt": "The path is highest at an end point, so it has no barrier, to the accuracy of force_tolerance.", "lost_moment": "An atom or the cell lost its initial magnetic moment."}, "run_times": ["a first look at one charge, with several r²SCAN relaxations side by side, in our DFT code (145 atoms): 358 s on 16 vCPUs (AMD EPYC).", "a stretch of the search, which is many r²SCAN relaxations and elastic bands, in our DFT code, 6 runs (145 to 433 atoms): 1,223 to 6,683 s each on 16 vCPUs (AMD EPYC).", "r²SCAN single point, in our DFT code, 2 runs (145 atoms): 20 to 25 s each on 16 vCPUs (AMD EPYC).", "r²SCAN single point, at the higher cutoff and on the finer mesh, in our DFT code, 5 runs (433 atoms): 70 to 85 s each on 16 vCPUs (AMD EPYC).", "relaxations in r²SCAN and then in HSE06, in our DFT code, 3 runs (145 atoms): 77 to 82 s each on 16 vCPUs (AMD EPYC).", "elastic bands in r²SCAN and then in HSE06, with their ends' relaxations, in our DFT code, 2 runs (145 atoms): 445 to 525 s each on 16 vCPUs (AMD EPYC).", "HSE06 single point, in our DFT code (145 atoms): 46 s on 16 vCPUs (AMD EPYC).", "r²SCAN single points that test a closed shell against spin-polarised states, in our DFT code, 3 runs (145 to 433 atoms): 46 to 189 s each on 16 vCPUs (AMD EPYC)."]}